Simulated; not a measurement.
{"formula": "Ga4SnSb2Se", "space_group": "I-42m", "property": "point defect", "of": {"defect": "B on Sn's site"}, "method": {"name": "r²SCAN+rVV10 supercell at one k-point, searched from several starting structures in PBEsol, corrected for its size, and set against HSE06's band edges", "program": "VASP 6.6.1, with our DFT code for the band edges and the permittivity, and pydefect 0.10.1 for the correction", "known_error": "Twenty-four acceptors' levels were 0.26 eV from measured ones on average, and mostly too deep; formation energies were 0.5 eV off for Schottky and Frenkel pairs, nearly all in halides, and a like calculation of neutral oxygen vacancies was 0.8 eV off."}, "notes": ["Charges from +1 to −1 were calculated, in a supercell of 48 atoms whose images lie 11.3 Å apart. There, at one mean-value k-point, away from Γ, VASP relaxed eight defect structures with PBEsol, and then, with r²SCAN+rVV10, the best at each charge that the defect held. A relaxation stops, often at its first step in the second functional, once it is predicted to gain under 4 meV more in the first or 8 meV in the second, and that gain is counted. One that runs out of steps may have up to 50 meV left. The size correction (after Kumagai and Oba) uses a static permittivity of 16.0 to 17.5 by axis, from our DFT code's perturbation theory with r²SCAN. That functional gives this crystal a direct gap of only 0.35 eV, so the permittivity is a rough one, from a coarse k-mesh that avoids the points of high symmetry.", "Only the nearest neighbours are listed, so longer bonds may be left out.", "The remaining notes are on the crystal's structure and ground state.", "The ground state's two gaps alone don't show whether spin–orbit coupling has inverted the bands.", "With spin–orbit coupling a gap in r²SCAN+rVV10 is usually too narrow, unless the bands are inverted, so it needn't be nearer the real one than the gap without."], "caution": "Some of these results are doubtful; see the notes after them.", "structure": {"cell": {"a": 6.032, "c": 12.081}, "sites": [["Ga", "8i", 0.2473, 0.2473, 0.3778], ["Sn", "2a", 0, 0, 0], ["Sb", "4d", 0, 0.5, 0.25], ["Se", "2b", 0, 0, 0.5]], "relaxed_in": "r²SCAN+rVV10", "starting_structure": "a calculated one from the Alexandria database"}, "values": {"host_band_gap_eV": 0.67, "stable_charges": [0, -1], "transition_levels": [{"charges": "0/-1", "above_valence_band_eV": 0.02, "below_conduction_band_eV": 0.65, "kind": "shallow acceptor"}], "formation_energy_with_fermi_level_at_valence_band_top_eV": {"0": 1.5, "-1": 1.52}, "formation_energy_with_fermi_level_in_mid_gap_eV": 1.19, "growth_for_these_energies": {"favours_the_defect": "most", "chemical_potentials_from_elements_at_0_K_eV": {"B": 0.0, "Sn": 0.0}, "in_equilibrium_with": ["the phases into which the crystal would decompose, in its place", "elemental B", "elemental Sn"]}}, "ground_state": {"method": "r²SCAN+rVV10", "program": "our DFT code", "energy_above_hull_meV_per_atom": 47, "magnetic_order": "none"}, "notes_on_the_results": {"notes": ["Aligned by the mean electrostatic potential, HSE06's valence-band top lies 0.12 eV below r²SCAN+rVV10's, and its conduction-band bottom 0.22 eV above r²SCAN+rVV10's, whose gap is 0.34 eV with the supercell's settings. These values leave out spin–orbit coupling, which narrows the ground state's gap by 0.12 eV. Unless it is said below, a deep level stays put while those edges move, so its depth changes by that edge's shift.", "The level (0/−1) is shallow: no deeper state of its hole was found by a search that began in PBEsol, and a hydrogen-like model with a calculated band mass of 0.38 free-electron masses binds it by roughly 0.019 eV.", "At a charge of −1, it has 4 Ga at 2.13 Å, where Sn had 4 Ga at 2.61 Å.", "These energies put the crystal 47 meV per atom above its competing phases of other formulas, so it is taken as level with them, which narrows the chemical potentials' range or fixes them.", "The remaining notes are on the crystal's structure and ground state.", "In r²SCAN+rVV10, a gap as narrow as this crystal's is often half the real one, or less."]}, "run_times": {"this_property": ["Our DFT code, r²SCAN single point, 2 runs (8 atoms): 7 s (75 k-points) and 12 s (200 k-points) on 4 vCPUs (AMD EPYC).", "Our DFT code, r²SCAN single point with band energies, 4 runs (8 atoms, 5×5×5 k-mesh): from 6 s (bands at 4 k-points) to 19 s (bands at 70 k-points) on 4 vCPUs, summing to 44 s.", "Our DFT code, HSE06 single point with band energies (8 atoms, 75 k-points, bands at 2 k-points): 41 s on 16 vCPUs (AMD EPYC).", "Our DFT code, r²SCAN DFPT permittivity and Born charges with their ground state (8 atoms, 75 k-points): 9.6 min on 4 vCPUs (AMD EPYC 9R45).", "Our DFT code, r²SCAN DFPT Γ-point phonons with their ground state (8 atoms, 75 k-points): 12 min on 16 vCPUs (AMD EPYC).", "pydefect, finite-size charge corrections, 7 runs: 2 to 4 s each on 4 vCPUs, summing to 20 s.", "Its runs, timed or not, include those on the perfect crystal, and any on an element, but not those behind its hull of competing phases."]}}